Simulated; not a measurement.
{"formula": "FrBi4F13", "space_group": "I-4", "property": "orbital make-up of the electronic states", "method": {"name": "r²SCAN, with Löwdin's projections of the states", "program": "our DFT code", "known_error": "In our tests on 61 crystals, our DFT code and VASP agreed within 0.05 eV on a centre and 1 point on a share nine times in ten, but another choice of orbitals often changes a share by 10 to 60% of itself, and typically moves a centre by 0.1 eV, or by 0.3 for an early metal's d and 0.7 for a metal's p."}, "notes": ["Our DFT code projects the states on free atoms' orbitals, made orthogonal by Löwdin's method, and our own script averages over energy, so counts and shares are approximate.", "A shell's centre is the mean energy of the middle 80% of its filled states, over all its element's atoms, and its marks are the means around their 10% and 90% points. Its count includes its share of the bonds, so a formally empty shell has one too.", "What a shell has below the lowest energy that is counted, as in the 2s bands of N, O and F, is left out, so its count can be short.", "Energies are from the valence-band top, and states are counted down to −12 eV, or −17 for Bi 6s. A shell may have gaps between its marks, so its centre is a mean and needn't be a level. Weight in a distant band can pull a mark far out, and the centre too.", "The shares of the highest filled and the lowest empty state are means over any states that are degenerate with them. Those within 0.3 eV can differ, since a flatter band nearby can outweigh that state.", "The rest of the states lies in shells that aren't named, such as most elements' outer s, or in no orbital, as between the atoms. Most metals' empty p shells aren't projected on, so their neighbours' counts and shares take in part of that weight.", "These states are calculated without spin–orbit coupling, which would split Bi 6p.", "The remaining notes are on the crystal's structure and ground state.", "Nearly all the compounds of Fr from which the hull is built are copies of like elements' compounds, so a missing competing phase is likelier than usual.", "Without spin–orbit coupling, the gap in r²SCAN of a compound of Pb, Bi or Po can be far wider than the real one, as it is in PbTe and Bi₂Te₃.", "With spin–orbit coupling a gap in r²SCAN is usually too narrow, so it needn't be nearer the real one than the gap without."], "structure": {"cell": {"a": 9.354, "c": 6.636}, "sites": [["Fr", "2a", 0, 0, 0], ["Bi", "8g", 0.0393, 0.3062, 0.4996], ["F", "2c", 0, 0.5, 0.25], ["F", "8g", 0.0575, 0.3604, 0.893], ["F", "8g", 0.0961, 0.8527, 0.6409], ["F", "8g", 0.1171, 0.749, 0.276]], "relaxed_in": "r²SCAN", "starting_structure": "a guess, made by putting other elements into another crystal's structure, with its cell estimated from like compounds, by learned potentials and a fit to DFT's volumes"}, "values": {"filled_shells": {"Bi 6s": {"electrons_per_atom": 1.8, "centre_eV": -6.8, "lower_mark_eV": -8.8, "upper_mark_eV": -0.3}, "Bi 6p": {"electrons_per_atom": 1.0, "centre_eV": -3.35, "lower_mark_eV": -4.2, "upper_mark_eV": -1.4}, "F 2p": {"electrons_per_atom": 5.6, "centre_eV": -2.15, "lower_mark_eV": -4.0, "upper_mark_eV": -0.9}}, "shares_within_0.3_eV_of_the_valence_band_top_percent": {"F 2p": 70, "Bi 6s": 23, "Bi 6p": 5, "the rest": 2}, "shares_within_0.3_eV_of_the_conduction_band_bottom_percent": {"Bi 6p": 75, "F 2p": 11, "Bi 6s": 1, "the rest": 13}, "shares_of_the_highest_filled_state_percent": {"F 2p": 68, "Bi 6s": 25, "Bi 6p": 4, "the rest": 2}, "shares_of_the_lowest_empty_state_percent": {"Bi 6p": 74, "F 2p": 11, "Bi 6s": 1, "the rest": 15}}, "ground_state": {"method": "r²SCAN", "program": "our DFT code", "energy_above_hull_meV_per_atom": 15, "magnetic_order": "none"}, "run_times": {"this_property": ["Our DFT code, r²SCAN single point with density of states (18 atoms, 5×5×5 k-mesh, 10×10×10 k-mesh for the density of states): 34 s on 16 vCPUs (AMD EPYC)."]}}